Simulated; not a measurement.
{"formula": "SrLaGe", "space_group": "Pnma", "property": "a calculation that gave no result", "of": {"calculation": "magnetocrystalline anisotropy", "settings": {"functional": "r2SCAN", "self-consistent": false}}, "method": {"name": "magnetocrystalline anisotropy, for the crystal as relaxed in r²SCAN", "program": "dft"}, "notes": ["The remaining notes are on the crystal's structure and ground state.", "r²SCAN can give a metal moments that are too large, or that the real one lacks, and can choose the wrong order."], "structure": {"cell": {"a": 8.261, "b": 4.884, "c": 9.642}, "sites": [["Sr", "4c", 0.0344, 0.25, 0.1745], ["La", "4c", 0.14, 0.25, 0.5645], ["Ge", "4c", 0.2531, 0.25, 0.8764]], "relaxed_in": "r²SCAN", "starting_structure": "a calculated one from the Alexandria database"}, "ground_state": {"method": "r²SCAN", "program": "dft", "energy_above_hull_meV_per_atom": 87, "magnetic_order": "ferromagnetic"}, "notes_on_the_results": {"notes": ["The anisotropy is not settled, since the spins' response to spin–orbit coupling could not be solved."]}, "run_times": {"this_calculation": ["r²SCAN single point with force-theorem magnetic anisotropy, stopped by an error (12 atoms, 108 k-points, spin-polarised): 70 s on 16 vCPUs (AMD EPYC)."]}}